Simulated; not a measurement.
{"material": "amorphous In₂Si₂O₇ on GaN", "family": "amorphous insulators on GaN and silicon carbide", "design": {"channel": "GaN", "host": "In", "guest": "Si", "share": 0.5, "nitrogen": 0}, "what": "one periodic stack of amorphous In₂Si₂O₇ and GaN(0001), with two interfaces", "formula": "Ga120In22H18N120O86Si22", "method": "Quenched from the melt with the learned potential PET-MAD, and partly relaxed in r²SCAN with the channel's inner planes held. The barriers use this stack's line-up, HSE06 edges for the channel, and dielectric-dependent PBE0 edges for the vibrating glass. The channel is two mirrored halves, whose backs are capped with hydrogen and face each other across a gap.", "check_against_measurements": {"summary": "Barriers for holes were compared with 18 photoemission values from three groups, mostly of simple oxides on GaN. A change of insulator within one group's values was 0.63 eV off, against 1.03 eV for predicting no change, but among the metal oxides alone it was hardly better than predicting no change. Barriers for electrons failed the same check (1.6 eV off, no better than no change), and oxynitrides, the interface's own dipole and the other properties are unchecked.", "properties": {"barrier for holes": {"bar": "missed, with an error in a change of 0.63 eV, where 0.5 was allowed and predicting no change gives 1.03", "least_change_taken_as_resolved": "0.65 eV"}}, "failed": {"barrier for electrons": "an error in a change of 1.63 eV, against a bar of 0.50 and 1.60 for predicting no change"}}, "known_limit": "Against 12 measured cases on GaN and SiC, ten of this method's conduction edges were within about 0.8 eV, as often high as low. MgO's was about 3 eV too low, and that of an oxide of Al and Ti 1.5 eV too high. So a change in the barrier for electrons between insulators was no better than predicting none.", "caveats": ["By our own rule, a cell is partly crystallised if its cations' strongest Bragg peak is over half a perfect crystal's. Glassy ones have 0.15 to 0.4 of it, and some lie between.", "The hybrid's gaps of these glasses can miss those of real films by about 2 eV either way. Silica's is 9.9 eV against a measured 8.9 (Afanas'ev and Stesmans, 2000), and MgO's barriers on GaN are 2.3 eV for holes and 0.1 for electrons, against a measured 1.2 and 2.8 (Supardan and colleagues, 2019)."], "against_photoemission": "This very pair wasn't compared. In the check's SiO₂ on GaN, the barrier for holes is within 0.1 eV of the median of 2 series of measurements (whose values span 1.2 eV). This design may miss by another amount.", "quench_ps": 13.8, "partly_crystallised": false, "strongest_bragg_peak_of_the_cations": 0.229, "barriers_ev": {"electrons": 1.237, "holes": 0.806}, "r2scan_gap_at_one_k_point_ev": 1.544, "largest_force_left_ev_angstrom": 0.081, "structure_from_learned_potential": {"lattice_angstrom": [[9.567, 5.524, 0.0], [-9.567, 5.524, 0.0], [0.0, 0.0, 48.695]], "sites_fractional": [["Ga", 0.0011, 0.5005, 0.5715], ["Ga", 0.1605, 0.8319, 0.5746], ["Ga", 0.9986, 0.9994, 0.5794], ["Ga", 0.1652, 0.3351, 0.5779], ["Ga", 0.334, 0.6711, 0.5761], ["Ga", 0.3306, 0.158, 0.5769], ["Ga", 0.4994, 0.4958, 0.5779], ["Ga", 0.6636, 0.8249, 0.5776], ["Ga", 0.5046, 0.9981, 0.5738], ["Ga", 0.6683, 0.3338, 0.5766], ["Ga", 0.8324, 0.6661, 0.5729], ["Ga", 0.8365, 0.1666, 0.5741], ["N", 0.1685, 0.6693, 0.5622], ["N", 0.3351, 0.9966, 0.5628], ["N", 0.1672, 0.1674, 0.5652], ["N", 0.3331, 0.5009, 0.5649], ["N", 0.5023, 0.831, 0.5622], ["N", 0.4973, 0.3277, 0.5645], ["N", 0.6609, 0.6592, 0.5622], ["N", 0.8301, 0.9957, 0.564], ["N", 0.6687, 0.1683, 0.5629], ["N", 0.8313, 0.4968, 0.5616], ["N", 0.9972, 0.8366, 0.5617], ["N", 0.0022, 0.3322, 0.5613], ["Ga", 0.1681, 0.668, 0.5222], ["Ga", 0.3336, 0.9999, 0.5227], ["Ga", 0.1661, 0.1664, 0.5241], ["Ga", 0.3334, 0.4999, 0.5239], ["Ga", 0.5009, 0.8326, 0.5226], ["Ga", 0.4996, 0.3329, 0.5236], ["Ga", 0.665, 0.6657, 0.5227], ["Ga", 0.833, 0.9982, 0.5236], ["Ga", 0.6673, 0.1675, 0.5226], ["Ga", 0.8322, 0.4993, 0.522], ["Ga", 0.9996, 0.8347, 0.5225], ["Ga", 0.0008, 0.3325, 0.5219], ["N", 0.0, 0.5, 0.5097], ["N", 0.1667, 0.8333, 0.5097], ["N", 0.0, 0.0, 0.5097], ["N", 0.1667, 0.3333, 0.5097], ["N", 0.3333, 0.6667, 0.5097], ["N", 0.3333, 0.1667, 0.5097], ["N", 0.5, 0.5, 0.5097], ["N", 0.6667, 0.8333, 0.5097], ["N", 0.5, 0.0, 0.5097], ["N", 0.6667, 0.3333, 0.5097], ["N", 0.8333, 0.6667, 0.5097], ["N", 0.8333, 0.1667, 0.5097], ["Ga", 0.0, 0.5, 0.4695], ["Ga", 0.1667, 0.8333, 0.4695], ["Ga", 0.0, 0.0, 0.4695], ["Ga", 0.1667, 0.3333, 0.4695], ["Ga", 0.3333, 0.6667, 0.4695], ["Ga", 0.3333, 0.1667, 0.4695], ["Ga", 0.5, 0.5, 0.4695], ["Ga", 0.6667, 0.8333, 0.4695], ["Ga", 0.5, 0.0, 0.4695], ["Ga", 0.6667, 0.3333, 0.4695], ["Ga", 0.8333, 0.6667, 0.4695], ["Ga", 0.8333, 0.1667, 0.4695], ["N", 0.1667, 0.6667, 0.4564], ["N", 0.3333, 1.0, 0.4564], ["N", 0.1667, 0.1667, 0.4564], ["N", 0.3333, 0.5, 0.4564], ["N", 0.5, 0.8333, 0.4564], ["N", 0.5, 0.3333, 0.4564], ["N", 0.6667, 0.6667, 0.4564], ["N", 0.8333, 1.0, 0.4564], ["N", 0.6667, 0.1667, 0.4564], ["N", 0.8333, 0.5, 0.4564], ["N", 0.0, 0.8333, 0.4564], ["N", 1.0, 0.3333, 0.4564], ["Ga", 0.1667, 0.6667, 0.4162], ["Ga", 0.3333, 1.0, 0.4162], ["Ga", 0.1667, 0.1667, 0.4162], ["Ga", 0.3333, 0.5, 0.4162], ["Ga", 0.5, 0.8333, 0.4162], ["Ga", 0.5, 0.3333, 0.4162], ["Ga", 0.6667, 0.6667, 0.4162], ["Ga", 0.8333, 1.0, 0.4162], ["Ga", 0.6667, 0.1667, 0.4162], ["Ga", 0.8333, 0.5, 0.4162], ["Ga", 0.0, 0.8333, 0.4162], ["Ga", 1.0, 0.3333, 0.4162], ["N", 0.0, 0.5, 0.403], ["N", 0.1667, 0.8333, 0.403], ["N", 0.0, 0.0, 0.403], ["N", 0.1667, 0.3333, 0.403], ["N", 0.3333, 0.6667, 0.403], ["N", 0.3333, 0.1667, 0.403], ["N", 0.5, 0.5, 0.403], ["N", 0.6667, 0.8333, 0.403], ["N", 0.5, 0.0, 0.403], ["N", 0.6667, 0.3333, 0.403], ["N", 0.8333, 0.6667, 0.403], ["N", 0.8333, 0.1667, 0.403], ["Ga", 0.0, 0.5, 0.3628], ["Ga", 0.1667, 0.8333, 0.3628], ["Ga", 0.0, 0.0, 0.3628], ["Ga", 0.1667, 0.3333, 0.3628], ["Ga", 0.3333, 0.6667, 0.3628], ["Ga", 0.3333, 0.1667, 0.3628], ["Ga", 0.5, 0.5, 0.3628], ["Ga", 0.6667, 0.8333, 0.3628], ["Ga", 0.5, 0.0, 0.3628], ["Ga", 0.6667, 0.3333, 0.3628], ["Ga", 0.8333, 0.6667, 0.3628], ["Ga", 0.8333, 0.1667, 0.3628], ["N", 0.1667, 0.6667, 0.3497], ["N", 0.3333, 1.0, 0.3497], ["N", 0.1667, 0.1667, 0.3497], ["N", 0.3333, 0.5, 0.3497], ["N", 0.5, 0.8333, 0.3497], ["N", 0.5, 0.3333, 0.3497], ["N", 0.6667, 0.6667, 0.3497], ["N", 0.8333, 1.0, 0.3497], ["N", 0.6667, 0.1667, 0.3497], ["N", 0.8333, 0.5, 0.3497], ["N", 0.0, 0.8333, 0.3497], ["N", 1.0, 0.3333, 0.3497], ["H", 0.3333, 1.0, 0.3288], ["H", 0.1667, 0.1667, 0.3288], ["H", 0.3333, 0.5, 0.3288], ["H", 0.5, 0.8333, 0.3288], ["H", 0.6667, 0.6667, 0.3288], ["H", 0.6667, 0.1667, 0.3288], ["H", 0.8333, 0.5, 0.3288], ["H", 0.0, 0.8333, 0.3288], ["H", 1.0, 0.3333, 0.3288], ["Ga", 0.0015, 0.4994, 0.9989], ["Ga", 0.1606, 0.8323, 0.999], ["Ga", 0.9973, 0.9954, 0.9991], ["Ga", 0.1667, 0.3284, 0.9986], ["Ga", 0.3268, 0.6628, 0.9992], ["Ga", 0.3353, 0.1678, 0.9989], ["Ga", 0.5001, 0.4992, 0.0019], ["Ga", 0.6676, 0.829, 0.9967], ["Ga", 0.5013, 0.9995, 0.0057], ["Ga", 0.6654, 0.3335, 0.0009], ["Ga", 0.8335, 0.6661, 0.9998], ["Ga", 0.8314, 0.1622, 0.0031], ["N", 0.1633, 0.6671, 0.0128], ["N", 0.3322, 0.9981, 0.0122], ["N", 0.1659, 0.1615, 0.0123], ["N", 0.3313, 0.4982, 0.0126], ["N", 0.4994, 0.8297, 0.0115], ["N", 0.5, 0.3327, 0.0144], ["N", 0.6664, 0.6665, 0.0131], ["N", 0.8305, 0.9933, 0.0132], ["N", 0.6639, 0.1681, 0.0149], ["N", 0.8347, 0.4979, 0.0124], ["N", 0.9979, 0.8324, 0.0143], ["N", 0.0014, 0.3327, 0.0127], ["Ga", 0.1659, 0.667, 0.0529], ["Ga", 0.3314, 0.9998, 0.0533], ["Ga", 0.1662, 0.1656, 0.0526], ["Ga", 0.3326, 0.4993, 0.053], ["Ga", 0.5005, 0.8311, 0.0531], ["Ga", 0.4999, 0.333, 0.0538], ["Ga", 0.6675, 0.6674, 0.053], ["Ga", 0.8332, 0.9977, 0.0531], ["Ga", 0.6671, 0.1682, 0.0547], ["Ga", 0.8342, 0.5004, 0.0529], ["Ga", 0.9997, 0.8335, 0.0534], ["Ga", 0.0014, 0.3343, 0.0531], ["N", 0.0, 0.5, 0.0665], ["N", 0.1667, 0.8333, 0.0665], ["N", 0.0, 0.0, 0.0665], ["N", 0.1667, 0.3333, 0.0665], ["N", 0.3333, 0.6667, 0.0665], ["N", 0.3333, 0.1667, 0.0665], ["N", 0.5, 0.5, 0.0665], ["N", 0.6667, 0.8333, 0.0665], ["N", 0.5, 0.0, 0.0665], ["N", 0.6667, 0.3333, 0.0665], ["N", 0.8333, 0.6667, 0.0665], ["N", 0.8333, 0.1667, 0.0665], ["Ga", 0.0, 0.5, 0.1067], ["Ga", 0.1667, 0.8333, 0.1067], ["Ga", 0.0, 0.0, 0.1067], ["Ga", 0.1667, 0.3333, 0.1067], ["Ga", 0.3333, 0.6667, 0.1067], ["Ga", 0.3333, 0.1667, 0.1067], ["Ga", 0.5, 0.5, 0.1067], ["Ga", 0.6667, 0.8333, 0.1067], ["Ga", 0.5, 0.0, 0.1067], ["Ga", 0.6667, 0.3333, 0.1067], ["Ga", 0.8333, 0.6667, 0.1067], ["Ga", 0.8333, 0.1667, 0.1067], ["N", 0.1667, 0.6667, 0.1198], ["N", 0.3333, 1.0, 0.1198], ["N", 0.1667, 0.1667, 0.1198], ["N", 0.3333, 0.5, 0.1198], ["N", 0.5, 0.8333, 0.1198], ["N", 0.5, 0.3333, 0.1198], ["N", 0.6667, 0.6667, 0.1198], ["N", 0.8333, 1.0, 0.1198], ["N", 0.6667, 0.1667, 0.1198], ["N", 0.8333, 0.5, 0.1198], ["N", 0.0, 0.8333, 0.1198], ["N", 1.0, 0.3333, 0.1198], ["Ga", 0.1667, 0.6667, 0.16], ["Ga", 0.3333, 1.0, 0.16], ["Ga", 0.1667, 0.1667, 0.16], ["Ga", 0.3333, 0.5, 0.16], ["Ga", 0.5, 0.8333, 0.16], ["Ga", 0.5, 0.3333, 0.16], ["Ga", 0.6667, 0.6667, 0.16], ["Ga", 0.8333, 1.0, 0.16], ["Ga", 0.6667, 0.1667, 0.16], ["Ga", 0.8333, 0.5, 0.16], ["Ga", 0.0, 0.8333, 0.16], ["Ga", 1.0, 0.3333, 0.16], ["N", 0.0, 0.5, 0.1732], ["N", 0.1667, 0.8333, 0.1732], ["N", 0.0, 0.0, 0.1732], ["N", 0.1667, 0.3333, 0.1732], ["N", 0.3333, 0.6667, 0.1732], ["N", 0.3333, 0.1667, 0.1732], ["N", 0.5, 0.5, 0.1732], ["N", 0.6667, 0.8333, 0.1732], ["N", 0.5, 0.0, 0.1732], ["N", 0.6667, 0.3333, 0.1732], ["N", 0.8333, 0.6667, 0.1732], ["N", 0.8333, 0.1667, 0.1732], ["Ga", 0.0, 0.5, 0.2133], ["Ga", 0.1667, 0.8333, 0.2133], ["Ga", 0.0, 0.0, 0.2133], ["Ga", 0.1667, 0.3333, 0.2133], ["Ga", 0.3333, 0.6667, 0.2133], ["Ga", 0.3333, 0.1667, 0.2133], ["Ga", 0.5, 0.5, 0.2133], ["Ga", 0.6667, 0.8333, 0.2133], ["Ga", 0.5, 0.0, 0.2133], ["Ga", 0.6667, 0.3333, 0.2133], ["Ga", 0.8333, 0.6667, 0.2133], ["Ga", 0.8333, 0.1667, 0.2133], ["N", 0.1667, 0.6667, 0.2265], ["N", 0.3333, 1.0, 0.2265], ["N", 0.1667, 0.1667, 0.2265], ["N", 0.3333, 0.5, 0.2265], ["N", 0.5, 0.8333, 0.2265], ["N", 0.5, 0.3333, 0.2265], ["N", 0.6667, 0.6667, 0.2265], ["N", 0.8333, 1.0, 0.2265], ["N", 0.6667, 0.1667, 0.2265], ["N", 0.8333, 0.5, 0.2265], ["N", 0.0, 0.8333, 0.2265], ["N", 1.0, 0.3333, 0.2265], ["H", 0.3333, 1.0, 0.2474], ["H", 0.1667, 0.1667, 0.2474], ["H", 0.3333, 0.5, 0.2474], ["H", 0.5, 0.8333, 0.2474], ["H", 0.6667, 0.6667, 0.2474], ["H", 0.6667, 0.1667, 0.2474], ["H", 0.8333, 0.5, 0.2474], ["H", 0.0, 0.8333, 0.2474], ["H", 1.0, 0.3333, 0.2474], ["O", 0.3231, 0.1907, 0.872], ["O", 0.7376, 0.7879, 0.8622], ["O", 0.3878, 0.0172, 0.7796], ["Si", 0.5991, 0.284, 0.6902], ["Si", 0.6872, 0.1665, 0.8915], ["In", 0.0849, 0.1163, 0.8105], ["In", 0.2922, 0.5953, 0.883], ["O", 0.968, 0.9617, 0.9609], ["O", 0.6344, 0.6749, 0.6719], ["O", 0.5114, 0.8265, 0.6559], ["Si", 0.5087, 0.3334, 0.7715], ["In", 0.8022, 0.0024, 0.9375], ["O", 0.6664, 0.7666, 0.7655], ["In", 0.2993, 0.1984, 0.7162], ["O", 0.3057, 0.2767, 0.6705], ["O", 0.5413, 0.9892, 0.6118], ["O", 0.5879, 0.6216, 0.8115], ["Si", 0.2338, 0.965, 0.6329], ["In", 0.8514, 0.5141, 0.6339], ["O", 0.6995, 0.0202, 0.768], ["O", 0.6172, 0.2896, 0.7591], ["O", 0.7426, 0.1235, 0.8652], ["O", 0.5989, 0.5034, 0.7642], ["O", 0.1656, 0.682, 0.9185], ["O", 0.0745, 0.1583, 0.8575], ["Si", 0.0089, 0.6437, 0.7877], ["O", 0.8542, 0.6836, 0.9627], ["O", 0.6333, 0.411, 0.849], ["O", 0.1879, 0.2418, 0.9086], ["O", 0.3374, 0.9132, 0.6449], ["O", 0.9858, 0.0004, 0.6167], ["O", 0.466, 0.6854, 0.905], ["In", 0.7764, 0.4815, 0.7419], ["O", 0.6715, 0.333, 0.6156], ["In", 0.8933, 0.27, 0.6917], ["In", 0.4594, 0.3024, 0.6402], ["O", 0.3844, 0.1995, 0.9628], ["O", 0.9413, 0.7616, 0.8674], ["O", 0.9542, 0.5393, 0.7614], ["Si", 0.2477, 0.3829, 0.6819], ["O", 0.3001, 0.4125, 0.8658], ["O", 0.8607, 0.9248, 0.6694], ["In", 0.815, 0.7491, 0.8267], ["Si", 0.9859, 0.8259, 0.9503], ["O", 0.7855, 0.3394, 0.901], ["In", 0.8369, 0.8103, 0.6347], ["O", 0.9564, 0.2177, 0.9272], ["O", 0.8592, 0.21, 0.612], ["O", 0.5204, 0.4846, 0.9643], ["Si", 0.5147, 0.3401, 0.9511], ["Si", 0.1231, 0.2998, 0.9311], ["In", 0.8216, 0.2961, 0.9415], ["O", 0.1638, 0.9857, 0.6593], ["O", 0.8298, 0.6538, 0.6099], ["O", 0.0875, 0.0875, 0.7113], ["O", 0.3158, 0.528, 0.6667], ["O", 0.0098, 0.487, 0.9595], ["O", 0.9205, 0.3764, 0.6526], ["O", 0.8502, 0.6433, 0.6638], ["O", 0.1829, 0.0061, 0.8117], ["Si", 0.6916, 0.9027, 0.748], ["Si", 0.1621, 0.5806, 0.9416], ["O", 0.6799, 0.0855, 0.9193], ["O", 0.1744, 0.3056, 0.962], ["In", 0.567, 0.6333, 0.9316], ["O", 0.4778, 0.2012, 0.7114], ["O", 0.6522, 0.7801, 0.6142], ["O", 0.7785, 0.1317, 0.968], ["Si", 0.2157, 0.2473, 0.8757], ["O", 0.7395, 0.0968, 0.6721], ["In", 0.597, 0.1094, 0.7823], ["O", 0.3587, 0.2689, 0.7567], ["Si", 0.5625, 0.6185, 0.7783], ["Si", 0.9956, 0.356, 0.6244], ["In", 0.6722, 0.889, 0.6854], ["O", 0.0023, 0.4948, 0.6095], ["O", 0.5412, 0.1704, 0.8875], ["O", 0.3307, 0.635, 0.8363], ["O", 0.3298, 0.1217, 0.6158], ["O", 0.6604, 0.3395, 0.9617], ["O", 0.3564, 0.7114, 0.6138], ["Si", 0.8378, 0.7836, 0.8895], ["Si", 0.2503, 0.9229, 0.7977], ["O", 0.8466, 0.9604, 0.734], ["Si", 0.2098, 0.6764, 0.8313], ["O", 0.2081, 0.3299, 0.8047], ["O", 0.1489, 0.6435, 0.8632], ["O", 0.5135, 0.3763, 0.9195], ["O", 0.6032, 0.4273, 0.6765], ["In", 0.0582, 0.0874, 0.6649], ["O", 0.2813, 0.8378, 0.8221], ["O", 0.96, 0.2365, 0.7274], ["O", 0.5512, 0.1959, 0.6614], ["O", 0.6912, 0.2593, 0.8117], ["O", 0.1319, 0.7982, 0.7781], ["O", 0.7542, 0.3435, 0.7035], ["O", 0.3015, 0.9401, 0.8787], ["O", 0.4746, 0.4652, 0.6161], ["In", 0.3784, 0.4847, 0.8249], ["O", 0.5852, 0.8589, 0.7225], ["O", 0.8781, 0.6504, 0.801], ["O", 0.0846, 0.5858, 0.8095], ["O", 0.133, 0.3511, 0.6153], ["O", 0.7509, 0.6098, 0.7155], ["O", 0.0798, 0.2846, 0.6726], ["O", 0.4873, 0.321, 0.8045], ["In", 0.1133, 0.7803, 0.8888], ["O", 0.1743, 0.4629, 0.9218], ["Si", 0.3952, 0.095, 0.8691], ["In", 0.6825, 0.1573, 0.637], ["In", 0.2343, 0.3682, 0.7621], ["Si", 0.4313, 0.8562, 0.6319], ["O", 0.9805, 0.815, 0.917], ["In", 0.4795, 0.6287, 0.6403], ["Si", 0.5779, 0.2832, 0.8273], ["O", 0.883, 0.9666, 0.8202], ["O", 0.1383, 0.8475, 0.611], ["O", 0.3963, 0.5585, 0.7749], ["O", 0.0725, 0.1563, 0.7633], ["O", 0.7218, 0.6335, 0.9044], ["O", 0.2687, 0.3814, 0.7154], ["O", 0.4606, 0.1285, 0.8385], ["In", 0.846, 0.0169, 0.8601], ["In", 0.6587, 0.4267, 0.8897], ["O", 0.6588, 0.8133, 0.9587], ["Si", 0.7146, 0.5962, 0.684], ["Si", 0.9886, 0.1095, 0.7344], ["O", 0.2914, 0.6451, 0.9627], ["O", 0.8488, 0.9322, 0.9013], ["O", 0.1332, 0.8492, 0.9626]]}, "structure_after_r2scan": {"lattice_angstrom": [[9.567, 5.524, 0.0], [-9.567, 5.524, 0.0], [0.0, 0.0, 48.695]], "sites_fractional": [["Ga", 0.0026, 0.502, 0.5717], ["Ga", 0.1624, 0.8338, 0.5748], ["Ga", 0.0004, 0.001, 0.5792], ["Ga", 0.1666, 0.3363, 0.578], ["Ga", 0.3359, 0.673, 0.5765], ["Ga", 0.3326, 0.1598, 0.5772], ["Ga", 0.5007, 0.4972, 0.5782], ["Ga", 0.6657, 0.8264, 0.5775], ["Ga", 0.5064, 0.9997, 0.5741], ["Ga", 0.6697, 0.3353, 0.577], ["Ga", 0.8338, 0.667, 0.5732], ["Ga", 0.8377, 0.1679, 0.5745], ["N", 0.1702, 0.6708, 0.5623], ["N", 0.3369, 0.9984, 0.5629], ["N", 0.1694, 0.1691, 0.5652], ["N", 0.3346, 0.5027, 0.565], ["N", 0.5041, 0.8328, 0.5623], ["N", 0.4989, 0.3293, 0.5646], ["N", 0.6625, 0.6603, 0.5623], ["N", 0.8318, 0.9976, 0.564], ["N", 0.6703, 0.1698, 0.5631], ["N", 0.8327, 0.4979, 0.5617], ["N", 0.9989, 0.8375, 0.5618], ["N", 0.0034, 0.3334, 0.5614], ["Ga", 0.1683, 0.6683, 0.5224], ["Ga", 0.3339, 0.0002, 0.5228], ["Ga", 0.1665, 0.1668, 0.5241], ["Ga", 0.3335, 0.5002, 0.524], ["Ga", 0.5011, 0.8329, 0.5227], ["Ga", 0.4998, 0.3331, 0.5237], ["Ga", 0.6652, 0.6658, 0.5228], ["Ga", 0.8331, 0.9986, 0.5236], ["Ga", 0.6675, 0.1678, 0.5228], ["Ga", 0.8323, 0.4994, 0.5221], ["Ga", 0.9998, 0.8348, 0.5225], ["Ga", 0.0009, 0.3327, 0.522], ["N", 0.0, 0.5, 0.5097], ["N", 0.1667, 0.8333, 0.5097], ["N", 0.0, 0.0, 0.5097], ["N", 0.1667, 0.3333, 0.5097], ["N", 0.3333, 0.6667, 0.5097], ["N", 0.3333, 0.1667, 0.5097], ["N", 0.5, 0.5, 0.5097], ["N", 0.6667, 0.8333, 0.5097], ["N", 0.5, 0.0, 0.5097], ["N", 0.6667, 0.3333, 0.5097], ["N", 0.8333, 0.6667, 0.5097], ["N", 0.8333, 0.1667, 0.5097], ["Ga", 0.0, 0.5, 0.4695], ["Ga", 0.1667, 0.8333, 0.4695], ["Ga", 0.0, 0.0, 0.4695], ["Ga", 0.1667, 0.3333, 0.4695], ["Ga", 0.3333, 0.6667, 0.4695], ["Ga", 0.3333, 0.1667, 0.4695], ["Ga", 0.5, 0.5, 0.4695], ["Ga", 0.6667, 0.8333, 0.4695], ["Ga", 0.5, 0.0, 0.4695], ["Ga", 0.6667, 0.3333, 0.4695], ["Ga", 0.8333, 0.6667, 0.4695], ["Ga", 0.8333, 0.1667, 0.4695], ["N", 0.1667, 0.6667, 0.4564], ["N", 0.3333, 1.0, 0.4564], ["N", 0.1667, 0.1667, 0.4564], ["N", 0.3333, 0.5, 0.4564], ["N", 0.5, 0.8333, 0.4564], ["N", 0.5, 0.3333, 0.4564], ["N", 0.6667, 0.6667, 0.4564], ["N", 0.8333, 1.0, 0.4564], ["N", 0.6667, 0.1667, 0.4564], ["N", 0.8333, 0.5, 0.4564], ["N", 0.0, 0.8333, 0.4564], ["N", 1.0, 0.3333, 0.4564], ["Ga", 0.1667, 0.6667, 0.4162], ["Ga", 0.3333, 1.0, 0.4162], ["Ga", 0.1667, 0.1667, 0.4162], ["Ga", 0.3333, 0.5, 0.4162], ["Ga", 0.5, 0.8333, 0.4162], ["Ga", 0.5, 0.3333, 0.4162], ["Ga", 0.6667, 0.6667, 0.4162], ["Ga", 0.8333, 1.0, 0.4162], ["Ga", 0.6667, 0.1667, 0.4162], ["Ga", 0.8333, 0.5, 0.4162], ["Ga", 0.0, 0.8333, 0.4162], ["Ga", 1.0, 0.3333, 0.4162], ["N", 0.0, 0.5, 0.403], ["N", 0.1667, 0.8333, 0.403], ["N", 0.0, 0.0, 0.403], ["N", 0.1667, 0.3333, 0.403], ["N", 0.3333, 0.6667, 0.403], ["N", 0.3333, 0.1667, 0.403], ["N", 0.5, 0.5, 0.403], ["N", 0.6667, 0.8333, 0.403], ["N", 0.5, 0.0, 0.403], ["N", 0.6667, 0.3333, 0.403], ["N", 0.8333, 0.6667, 0.403], ["N", 0.8333, 0.1667, 0.403], ["Ga", 0.0, 0.5, 0.3628], ["Ga", 0.1667, 0.8333, 0.3628], ["Ga", 0.0, 0.0, 0.3628], ["Ga", 0.1667, 0.3333, 0.3628], ["Ga", 0.3333, 0.6667, 0.3628], ["Ga", 0.3333, 0.1667, 0.3628], ["Ga", 0.5, 0.5, 0.3628], ["Ga", 0.6667, 0.8333, 0.3628], ["Ga", 0.5, 0.0, 0.3628], ["Ga", 0.6667, 0.3333, 0.3628], ["Ga", 0.8333, 0.6667, 0.3628], ["Ga", 0.8333, 0.1667, 0.3628], ["N", 0.1667, 0.6667, 0.3497], ["N", 0.3333, 1.0, 0.3497], ["N", 0.1667, 0.1667, 0.3497], ["N", 0.3333, 0.5, 0.3497], ["N", 0.5, 0.8333, 0.3497], ["N", 0.5, 0.3333, 0.3497], ["N", 0.6667, 0.6667, 0.3497], ["N", 0.8333, 1.0, 0.3497], ["N", 0.6667, 0.1667, 0.3497], ["N", 0.8333, 0.5, 0.3497], ["N", 0.0, 0.8333, 0.3497], ["N", 1.0, 0.3333, 0.3497], ["H", 0.3333, 1.0, 0.3288], ["H", 0.1667, 0.1667, 0.3288], ["H", 0.3333, 0.5, 0.3288], ["H", 0.5, 0.8333, 0.3288], ["H", 0.6667, 0.6667, 0.3288], ["H", 0.6667, 0.1667, 0.3288], ["H", 0.8333, 0.5, 0.3288], ["H", 0.0, 0.8333, 0.3288], ["H", 1.0, 0.3333, 0.3288], ["Ga", 0.0017, 0.5009, 0.999], ["Ga", 0.1611, 0.8352, 0.9994], ["Ga", 0.9973, 0.9973, 0.9993], ["Ga", 0.1671, 0.3309, 0.9984], ["Ga", 0.3266, 0.6646, 0.9991], ["Ga", 0.3356, 0.1695, 0.9987], ["Ga", 0.5004, 0.5009, 0.0019], ["Ga", 0.6679, 0.8313, 0.9969], ["Ga", 0.5021, 0.0017, 0.0053], ["Ga", 0.6654, 0.335, 0.0009], ["Ga", 0.8342, 0.6684, 0.9996], ["Ga", 0.8317, 0.1642, 0.0031], ["N", 0.1633, 0.6692, 0.0129], ["N", 0.3332, 0.0005, 0.0123], ["N", 0.1665, 0.164, 0.0122], ["N", 0.3317, 0.5002, 0.0127], ["N", 0.4994, 0.8314, 0.0116], ["N", 0.5002, 0.3342, 0.0145], ["N", 0.6672, 0.6684, 0.0131], ["N", 0.8307, 0.9954, 0.0134], ["N", 0.6643, 0.1699, 0.015], ["N", 0.8349, 0.5, 0.0124], ["N", 0.9977, 0.8342, 0.0146], ["N", 0.0021, 0.3344, 0.0128], ["Ga", 0.1657, 0.6671, 0.0529], ["Ga", 0.3316, 0.0001, 0.0532], ["Ga", 0.1663, 0.166, 0.0525], ["Ga", 0.3326, 0.4995, 0.0529], ["Ga", 0.5004, 0.8314, 0.053], ["Ga", 0.4999, 0.3333, 0.0537], ["Ga", 0.6676, 0.6676, 0.0529], ["Ga", 0.8331, 0.9979, 0.0531], ["Ga", 0.667, 0.1683, 0.0546], ["Ga", 0.8343, 0.5008, 0.0528], ["Ga", 0.9994, 0.8336, 0.0535], ["Ga", 0.0016, 0.3345, 0.053], ["N", 0.0, 0.5, 0.0665], ["N", 0.1667, 0.8333, 0.0665], ["N", 0.0, 0.0, 0.0665], ["N", 0.1667, 0.3333, 0.0665], ["N", 0.3333, 0.6667, 0.0665], ["N", 0.3333, 0.1667, 0.0665], ["N", 0.5, 0.5, 0.0665], ["N", 0.6667, 0.8333, 0.0665], ["N", 0.5, 0.0, 0.0665], ["N", 0.6667, 0.3333, 0.0665], ["N", 0.8333, 0.6667, 0.0665], ["N", 0.8333, 0.1667, 0.0665], ["Ga", 0.0, 0.5, 0.1067], ["Ga", 0.1667, 0.8333, 0.1067], ["Ga", 0.0, 0.0, 0.1067], ["Ga", 0.1667, 0.3333, 0.1067], ["Ga", 0.3333, 0.6667, 0.1067], ["Ga", 0.3333, 0.1667, 0.1067], ["Ga", 0.5, 0.5, 0.1067], ["Ga", 0.6667, 0.8333, 0.1067], ["Ga", 0.5, 0.0, 0.1067], ["Ga", 0.6667, 0.3333, 0.1067], ["Ga", 0.8333, 0.6667, 0.1067], ["Ga", 0.8333, 0.1667, 0.1067], ["N", 0.1667, 0.6667, 0.1198], ["N", 0.3333, 1.0, 0.1198], ["N", 0.1667, 0.1667, 0.1198], ["N", 0.3333, 0.5, 0.1198], ["N", 0.5, 0.8333, 0.1198], ["N", 0.5, 0.3333, 0.1198], ["N", 0.6667, 0.6667, 0.1198], ["N", 0.8333, 1.0, 0.1198], ["N", 0.6667, 0.1667, 0.1198], ["N", 0.8333, 0.5, 0.1198], ["N", 0.0, 0.8333, 0.1198], ["N", 1.0, 0.3333, 0.1198], ["Ga", 0.1667, 0.6667, 0.16], ["Ga", 0.3333, 1.0, 0.16], ["Ga", 0.1667, 0.1667, 0.16], ["Ga", 0.3333, 0.5, 0.16], ["Ga", 0.5, 0.8333, 0.16], ["Ga", 0.5, 0.3333, 0.16], ["Ga", 0.6667, 0.6667, 0.16], ["Ga", 0.8333, 1.0, 0.16], ["Ga", 0.6667, 0.1667, 0.16], ["Ga", 0.8333, 0.5, 0.16], ["Ga", 0.0, 0.8333, 0.16], ["Ga", 1.0, 0.3333, 0.16], ["N", 0.0, 0.5, 0.1732], ["N", 0.1667, 0.8333, 0.1732], ["N", 0.0, 0.0, 0.1732], ["N", 0.1667, 0.3333, 0.1732], ["N", 0.3333, 0.6667, 0.1732], ["N", 0.3333, 0.1667, 0.1732], ["N", 0.5, 0.5, 0.1732], ["N", 0.6667, 0.8333, 0.1732], ["N", 0.5, 0.0, 0.1732], ["N", 0.6667, 0.3333, 0.1732], ["N", 0.8333, 0.6667, 0.1732], ["N", 0.8333, 0.1667, 0.1732], ["Ga", 0.0, 0.5, 0.2133], ["Ga", 0.1667, 0.8333, 0.2133], ["Ga", 0.0, 0.0, 0.2133], ["Ga", 0.1667, 0.3333, 0.2133], ["Ga", 0.3333, 0.6667, 0.2133], ["Ga", 0.3333, 0.1667, 0.2133], ["Ga", 0.5, 0.5, 0.2133], ["Ga", 0.6667, 0.8333, 0.2133], ["Ga", 0.5, 0.0, 0.2133], ["Ga", 0.6667, 0.3333, 0.2133], ["Ga", 0.8333, 0.6667, 0.2133], ["Ga", 0.8333, 0.1667, 0.2133], ["N", 0.1667, 0.6667, 0.2265], ["N", 0.3333, 1.0, 0.2265], ["N", 0.1667, 0.1667, 0.2265], ["N", 0.3333, 0.5, 0.2265], ["N", 0.5, 0.8333, 0.2265], ["N", 0.5, 0.3333, 0.2265], ["N", 0.6667, 0.6667, 0.2265], ["N", 0.8333, 1.0, 0.2265], ["N", 0.6667, 0.1667, 0.2265], ["N", 0.8333, 0.5, 0.2265], ["N", 0.0, 0.8333, 0.2265], ["N", 1.0, 0.3333, 0.2265], ["H", 0.3333, 1.0, 0.2474], ["H", 0.1667, 0.1667, 0.2474], ["H", 0.3333, 0.5, 0.2474], ["H", 0.5, 0.8333, 0.2474], ["H", 0.6667, 0.6667, 0.2474], ["H", 0.6667, 0.1667, 0.2474], ["H", 0.8333, 0.5, 0.2474], ["H", 0.0, 0.8333, 0.2474], ["H", 1.0, 0.3333, 0.2474], ["O", 0.3254, 0.1962, 0.8726], ["O", 0.7416, 0.7923, 0.8631], ["O", 0.3977, 0.0272, 0.7803], ["Si", 0.6069, 0.2916, 0.6913], ["Si", 0.6912, 0.1735, 0.8912], ["In", 0.0852, 0.1177, 0.8104], ["In", 0.3007, 0.5964, 0.8819], ["O", 0.9676, 0.9674, 0.9613], ["O", 0.6394, 0.6812, 0.6726], ["O", 0.5185, 0.8339, 0.6559], ["Si", 0.5161, 0.3485, 0.7716], ["In", 0.8038, 0.0084, 0.9375], ["O", 0.6618, 0.7801, 0.7658], ["In", 0.3044, 0.202, 0.7168], ["O", 0.3109, 0.2802, 0.6708], ["O", 0.5434, 0.9937, 0.6121], ["O", 0.5924, 0.6319, 0.8116], ["Si", 0.2385, 0.9692, 0.6331], ["In", 0.8554, 0.5175, 0.6346], ["O", 0.7092, 0.0398, 0.7669], ["O", 0.6261, 0.3052, 0.7598], ["O", 0.7466, 0.1292, 0.8651], ["O", 0.6052, 0.518, 0.7641], ["O", 0.1548, 0.6905, 0.9209], ["O", 0.0758, 0.1613, 0.8578], ["Si", 0.0168, 0.6562, 0.7882], ["O", 0.8573, 0.6908, 0.9627], ["O", 0.638, 0.426, 0.8493], ["O", 0.193, 0.2539, 0.9084], ["O", 0.3406, 0.9164, 0.6455], ["O", 0.9914, 0.004, 0.6163], ["O", 0.4655, 0.6879, 0.9062], ["In", 0.7863, 0.4973, 0.7432], ["O", 0.6742, 0.3361, 0.616], ["In", 0.9011, 0.2784, 0.6929], ["In", 0.4663, 0.3073, 0.6408], ["O", 0.385, 0.2042, 0.9627], ["O", 0.9448, 0.7645, 0.8681], ["O", 0.9668, 0.554, 0.7615], ["Si", 0.2547, 0.388, 0.6822], ["O", 0.3022, 0.416, 0.8647], ["O", 0.8658, 0.9313, 0.669], ["In", 0.814, 0.7493, 0.8275], ["Si", 0.9893, 0.8342, 0.9504], ["O", 0.7908, 0.3463, 0.9008], ["In", 0.8439, 0.8152, 0.6347], ["O", 0.9587, 0.224, 0.9273], ["O", 0.8609, 0.2115, 0.6124], ["O", 0.5232, 0.4881, 0.9645], ["Si", 0.5164, 0.3439, 0.951], ["Si", 0.1254, 0.3093, 0.9307], ["In", 0.8229, 0.3008, 0.9413], ["O", 0.1658, 0.9886, 0.6592], ["O", 0.8349, 0.6567, 0.6102], ["O", 0.0925, 0.089, 0.7113], ["O", 0.3237, 0.5332, 0.6669], ["O", 0.0098, 0.4885, 0.96], ["O", 0.9242, 0.3792, 0.6529], ["O", 0.8543, 0.6493, 0.6638], ["O", 0.1958, 0.0201, 0.8131], ["Si", 0.6926, 0.9158, 0.7477], ["Si", 0.1607, 0.5861, 0.9417], ["O", 0.6823, 0.0923, 0.9191], ["O", 0.1769, 0.316, 0.9617], ["In", 0.5725, 0.639, 0.9319], ["O", 0.4848, 0.2081, 0.7123], ["O", 0.6578, 0.7837, 0.6142], ["O", 0.7794, 0.1361, 0.9681], ["Si", 0.2176, 0.2521, 0.8755], ["O", 0.748, 0.1045, 0.6733], ["In", 0.6071, 0.1265, 0.7829], ["O", 0.3658, 0.2794, 0.7569], ["Si", 0.5654, 0.63, 0.7786], ["Si", 0.9976, 0.358, 0.6246], ["In", 0.679, 0.896, 0.6859], ["O", 0.004, 0.4962, 0.6096], ["O", 0.5471, 0.1806, 0.8874], ["O", 0.3367, 0.6402, 0.8357], ["O", 0.3348, 0.1257, 0.6161], ["O", 0.6608, 0.3414, 0.9619], ["O", 0.36, 0.7155, 0.6141], ["Si", 0.8438, 0.7905, 0.8903], ["Si", 0.2602, 0.935, 0.7986], ["O", 0.8461, 0.9663, 0.7331], ["Si", 0.2185, 0.6865, 0.8317], ["O", 0.2036, 0.3317, 0.8043], ["O", 0.1612, 0.6543, 0.864], ["O", 0.5191, 0.3823, 0.9195], ["O", 0.6098, 0.434, 0.6773], ["In", 0.0636, 0.0932, 0.6651], ["O", 0.2917, 0.8482, 0.8227], ["O", 0.9747, 0.245, 0.7281], ["O", 0.5591, 0.2031, 0.6624], ["O", 0.6996, 0.277, 0.8122], ["O", 0.1396, 0.8118, 0.7791], ["O", 0.7624, 0.352, 0.7044], ["O", 0.3095, 0.9495, 0.8789], ["O", 0.4794, 0.4692, 0.6164], ["In", 0.3791, 0.4864, 0.8234], ["O", 0.586, 0.8718, 0.7223], ["O", 0.8819, 0.659, 0.8005], ["O", 0.09, 0.5985, 0.8105], ["O", 0.1346, 0.3523, 0.6154], ["O", 0.7601, 0.6208, 0.7159], ["O", 0.0862, 0.2912, 0.6732], ["O", 0.4935, 0.3367, 0.8047], ["In", 0.1208, 0.7897, 0.889], ["O", 0.1733, 0.4717, 0.921], ["Si", 0.401, 0.1046, 0.8691], ["In", 0.6863, 0.1595, 0.6381], ["In", 0.233, 0.3689, 0.7618], ["Si", 0.4348, 0.8603, 0.6323], ["O", 0.9866, 0.8269, 0.9171], ["In", 0.487, 0.6348, 0.6406], ["Si", 0.584, 0.2982, 0.8276], ["O", 0.885, 0.9675, 0.8206], ["O", 0.1443, 0.8511, 0.6111], ["O", 0.397, 0.5597, 0.7759], ["O", 0.0764, 0.1503, 0.7634], ["O", 0.7287, 0.6412, 0.9056], ["O", 0.2763, 0.3864, 0.7156], ["O", 0.4677, 0.143, 0.8385], ["In", 0.849, 0.0211, 0.8604], ["In", 0.6676, 0.4372, 0.89], ["O", 0.6602, 0.8179, 0.9589], ["Si", 0.7208, 0.6035, 0.6845], ["Si", 0.9936, 0.1106, 0.7345], ["O", 0.2901, 0.6479, 0.9628], ["O", 0.8519, 0.9388, 0.9017], ["O", 0.136, 0.8607, 0.9635]]}, "definitions": "The barrier for holes is the channel's valence edge less the insulator's, and that for electrons is the insulator's conduction edge less the channel's. By our own rule, the glass's valence edge passes over one filled level for every 20 anions, which in oxides usually puts it 0.2 to 0.7 eV under the highest, and with nitrogen can put it further. Its conduction edge passes over up to as many empty levels that are spread over fewer than ten atoms.", "run_times": ["r²SCAN and HSE06 on the channel's crystal (4 atoms): 11 s on 16 vCPUs (Intel Xeon).", "melt, quench and vibrations of the glass with PET-MAD, 6 runs (121 atoms): 1,505 to 3,036 s each on 4 vCPUs (AMD EPYC, Intel Xeon).", "r²SCAN relaxation of the glass in the DFT code, 6 runs (121 atoms): 483 to 802 s each on 16 vCPUs (AMD EPYC, Intel Xeon).", "levels of the glass in the DFT code, once with HSE06 and twice with dielectric-dependent PBE0, 6 runs (121 atoms): 249 to 633 s each on 16 vCPUs (AMD EPYC, Intel Xeon).", "melt and quench of the insulator on the channel with PET-MAD, 10 runs (298 atoms): 911 to 1,715 s each on 16 vCPUs (AMD EPYC, Intel Xeon).", "r²SCAN relaxation of the stack in the DFT code, 10 runs (388 atoms): 369 to 1,154 s each on 16 vCPUs (AMD EPYC, Intel Xeon)."]}